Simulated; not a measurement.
{"series": "Planar faults in WSi2 (C11b)", "what_changes": "the fault", "about": "These values are gathered from the members' own records, and the series may have further members that aren't given here. A pair of members is compared in the methods that have both. The methods disagree on it if two put it in opposite orders, each by more than any stated margin, and it's otherwise too close to tell if one is within that margin. Signs are counted likewise. A percentage is null where the mean size is within the margin. Agreement between methods doesn't show that they're right.", "quantities": [{"quantity": "the specific resistance at 300 K, in fΩ m²", "methods_and_checks": ["Plane-wave DFT, of a sharp fault that r²SCAN relaxed. A resistance is from the Landauer transmission, and leaves out the perfect crystals' ballistic one. We found no usable measurement of the resistance of a boundary or fault in such a compound. On elemental metals' clean boundaries this method missed its lab check, as in earlier studies, since real polycrystals resisted up to several times as much. These energies haven't been compared with measurements."], "members": [{"member": "Si-rich antiphase boundary on (0 0 1), with the vector 1/3[0 0 -1]", "note": "In r²SCAN, PBEsol, LAK and PBEsol+SOC: a crystal has few channels. ", "r²SCAN": 3.14, "PBEsol": 3.07, "LAK": 3.49, "PBEsol+SOC": 3.33}, {"member": "Si-rich antiphase boundary on (0 0 1), with the vector 1/3[0 0 1]", "note": "In r²SCAN, PBEsol, LAK and PBEsol+SOC: a crystal has few channels. In PBEsol+SOC: the program didn't reach its target for the k-points.", "r²SCAN": 2.61, "PBEsol": 2.2, "LAK": 2.8, "PBEsol+SOC": 2.46}, {"member": "W-rich antiphase boundary on (0 0 1), with the vector 1/3[0 0 -1]", "note": "In r²SCAN, PBEsol, LAK and PBEsol+SOC: a crystal has few channels. ", "r²SCAN": 13.7, "PBEsol": 14.5, "LAK": 13.8, "PBEsol+SOC": 16.3}, {"member": "a fault with a vector of about [0 -0.15 0.33], which began as the W-rich antiphase boundary on (0 0 1), with the vector 1/3[0 0 1]", "note": "Its two sides slid by a further 0.5 Å, so its vector is now about [0 -0.15 0.33] in the conventional cell's three vectors, and its values aren't those of the ideal antiphase boundary. In r²SCAN, PBEsol, LAK and PBEsol+SOC: a crystal has few channels. ", "r²SCAN": 7.73, "PBEsol": 7.59, "LAK": 7.58, "PBEsol+SOC": 8.3}, {"member": "antiphase boundary on (1 0 0), with the vector 1/3[0 0 1]", "note": "In r²SCAN, PBEsol, LAK and PBEsol+SOC: a crystal has few channels. ", "r²SCAN": 8.26, "PBEsol": 7.44, "LAK": 8.0, "PBEsol+SOC": 8.56}, {"member": "stacking fault on (1 1 0), with the vector 1/4[1 -1 1]", "note": "In r²SCAN, PBEsol, LAK and PBEsol+SOC: a crystal has few channels. ", "r²SCAN": 27.5, "PBEsol": 21.7, "LAK": 30.2, "PBEsol+SOC": 21.9}], "agreement": {"margin": 2.0, "all methods": {"on_each_member's_sign": {"agree": 6, "disagree": 0}, "on_each_pair's_order": {"agree": 13, "disagree": 0, "too_close_to_tell": 2}}, "PBEsol against r²SCAN": {"on_each_member's_sign": {"agree": 6, "disagree": 0}, "on_each_pair's_order": {"agree": 13, "disagree": 0, "too_close_to_tell": 2}, "mean_difference": -1.07, "mean_absolute_difference_as_percent_of_the_mean_size": 12.8, "mean_absolute_difference_in_changes_between_members_as_percent_of_their_mean_size": 22.7}, "LAK against r²SCAN": {"on_each_member's_sign": {"agree": 6, "disagree": 0}, "on_each_pair's_order": {"agree": 13, "disagree": 0, "too_close_to_tell": 2}, "mean_difference": 0.488, "mean_absolute_difference_as_percent_of_the_mean_size": 6.0, "mean_absolute_difference_in_changes_between_members_as_percent_of_their_mean_size": 10.5}, "PBEsol+SOC against r²SCAN": {"on_each_member's_sign": {"agree": 6, "disagree": 0}, "on_each_pair's_order": {"agree": 13, "disagree": 0, "too_close_to_tell": 2}, "mean_difference": -0.348, "mean_absolute_difference_as_percent_of_the_mean_size": 15.0, "mean_absolute_difference_in_changes_between_members_as_percent_of_their_mean_size": 27.6}}}, {"quantity": "the energy, in J/m²", "methods_and_checks": ["Plane-wave DFT, of a sharp fault that r²SCAN relaxed. A resistance is from the Landauer transmission, and leaves out the perfect crystals' ballistic one. We found no usable measurement of the resistance of a boundary or fault in such a compound. On elemental metals' clean boundaries this method missed its lab check, as in earlier studies, since real polycrystals resisted up to several times as much. These energies haven't been compared with measurements."], "members": [{"member": "antiphase boundary on (1 0 0), with the vector 1/3[0 0 1]", "note": "In r²SCAN, PBEsol, LAK and PBEsol+SOC: a crystal has few channels. ", "r²SCAN": 2.399, "PBEsol": 2.234, "RPBE": 2.092}, {"member": "stacking fault on (1 1 0), with the vector 1/4[1 -1 1]", "note": "In r²SCAN, PBEsol, LAK and PBEsol+SOC: a crystal has few channels. ", "r²SCAN": 0.521, "PBEsol": 0.475, "RPBE": 0.467}], "agreement": {"margin": 0.02, "all methods": {"on_each_member's_sign": {"agree": 2, "disagree": 0}, "on_each_pair's_order": {"agree": 1, "disagree": 0}}, "PBEsol against r²SCAN": {"on_each_member's_sign": {"agree": 2, "disagree": 0}, "on_each_pair's_order": {"agree": 1, "disagree": 0}, "mean_difference": -0.106, "mean_absolute_difference_as_percent_of_the_mean_size": 7.2, "mean_absolute_difference_in_changes_between_members_as_percent_of_their_mean_size": 6.3}, "RPBE against r²SCAN": {"on_each_member's_sign": {"agree": 2, "disagree": 0}, "on_each_pair's_order": {"agree": 1, "disagree": 0}, "mean_difference": -0.18, "mean_absolute_difference_as_percent_of_the_mean_size": 12.4, "mean_absolute_difference_in_changes_between_members_as_percent_of_their_mean_size": 13.5}}}]}